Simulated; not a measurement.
{"formula": "ZrN", "space_group": "Fm-3m", "property": "surface energy and work function", "of": {"face": "(1 0 0)", "termination": "ZrN, with ZrN at 2.29 Å beneath it as cut"}, "method": {"name": "r²SCAN on a slab", "program": "dft", "known_error": "In our r²SCAN tests, work functions were 0.2 eV too low on average and up to 0.7 (37 faces of 16 crystals), and five elements' mean surface energies within 21% of measurement; compounds' are untested."}, "notes": ["The surface stress is rough: in our test on one face of a metal, it went from 0.8 to 1.9 N/m with the mesh and the thickness.", "The cut breaks 38.0 Zr–Zr (3.24 Å) and 19.0 Zr–N (2.29 Å) bonds per nm², for the two new faces together.", "The slab is bare and stoichiometric. A learned potential (PET-OMat) chose its cut and starting positions, from which r²SCAN relaxed it. A reconstruction may have been missed, and no other thickness was tried."], "caution": "The crystal's structure or ground state is in some doubt; see the notes after the results.", "structure": {"cell": {"a": 4.586}, "sites": [["Zr", "4a", 0, 0, 0], ["N", "4b", 0.5, 0.5, 0.5]], "relaxed_in": "r²SCAN", "starting_structure": "a measured one from the Crystallography Open Database", "slab": {"atoms": 14, "thickness_A": 16.1, "surface_cell": {"a": 3.24, "b": 3.24, "gamma": 90.0}}}, "values": {"surface_energy_J_per_m2": 1.59, "work_function_eV": 2.1, "tensile_surface_stress_averaged_over_directions_N_per_m": 3.8, "outer_atoms_move_out_from_slab_middle_A": {"Zr": -0.12, "N": 0.05}}, "measured": ["Measured on ZrN (Fm-3m): work function 3.9 eV."], "ground_state": {"method": "r²SCAN", "program": "dft", "energy_above_hull_meV_per_atom": 0, "magnetic_order": "none"}, "notes_on_the_results": {"notes": ["The remaining notes are on the crystal's structure and ground state.", "Learned potentials relaxed some other structures of this formula and put them higher, and DFT didn't calculate them, so one may still be lower."]}, "run_times": {"this_property": ["The learned potential PET-OMat, screening and relaxations of candidate slabs, 3 runs (at most 112 atoms): from 16 s (1 face) to 27 s (7 faces) on 16 vCPUs, summing to 65 s.", "r²SCAN relaxation in a fixed cell, 4 runs (cell with vacuum): from 13 s (14 atoms, 144 k-points, 4 steps) to 2.6 min (24 atoms, 84 k-points, 7 steps) on 16 vCPUs, summing to 6.0 min.", "r²SCAN single point, 5 runs: from 11 s (14 atoms, 289 k-points, cell with vacuum) to 29 s (4 atoms, 4,250 k-points) on 4 vCPUs (AMD EPYC), summing to 96 s.", "r²SCAN single point, 3 runs (cell with vacuum): from 33 s (20 atoms, 204 k-points) to 38 s (24 atoms, 170 k-points) on 16 vCPUs, summing to 1.8 min.", "Together these used 2.5 vCPU-hours.", "These runs were for 4 cuts of its faces together."]}}